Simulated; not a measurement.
{"formula": "C10H11BrO2", "space_group": "P2_1", "property": "electric field gradients and quadrupole couplings", "method": {"name": "r²SCAN+rVV10", "program": "dft", "known_error": "In our tests on 74 crystals, 83 quadrupole couplings of various elements lay typically 10% from the measured ones, and within 25% four times in five, though small ones can be far off."}, "notes": ["The gradients are for atoms at rest. Vzz is the tensor's principal value of largest size. A coupling is the size of eQVzz/h, for the isotope's tabulated quadrupole moment Q (Stone, IAEA, INDC(NDS)-0833, 2021). A site's number counts its element's sites in the structure's order.", "Our tests had no ²H. Where water or a CH₃, NH₃ or NH₄ group turns, a measured coupling is an average, and can be far smaller.", "The remaining notes are on the crystal's structure and ground state.", "In a crystal of molecules, the gap in r²SCAN+rVV10 was typically 35 to 45% narrower than by G₀W₀ in our tests."], "caution": "Some of these results are doubtful; see the notes after them.", "structure": {"cell": {"a": 6.251, "b": 8.828, "c": 8.195, "beta": 93.06}, "sites": [["C", "2a", -0.0014, 0, 0.2687], ["C", "2a", 0.0224, 0.7838, 0.8061], ["C", "2a", 0.0559, 0.1006, 0.5519], ["C", "2a", 0.0827, 0.6211, 0.8508], ["C", "2a", 0.2113, 0.3228, 0.2083], ["C", "2a", 0.2356, 0.9675, 0.2727], ["C", "2a", 0.2894, 0.1084, 0.5306], ["C", "2a", 0.3695, 0.0898, 0.3598], ["C", "2a", 0.3736, 0.2427, 0.2768], ["C", "2a", 0.4363, 0.1278, 0.6536], ["H", "2a", 0.0254, 0.5934, 0.9711], ["H", "2a", 0.0875, 0.3948, 0.7588], ["H", "2a", 0.0931, 0.8133, 0.6902], ["H", "2a", 0.1021, 0.8589, 0.8964], ["H", "2a", 0.2574, 0.6135, 0.8625], ["H", "2a", 0.2508, 0.4342, 0.1623], ["H", "2a", 0.2646, 0.8602, 0.3365], ["H", "2a", 0.2839, 0.9521, 0.1476], ["H", "2a", 0.3936, 0.6229, 0.3669], ["H", "2a", 0.4653, 0.5495, 0.6263], ["H", "2a", 0.4698, 0.7968, 0.7174], ["O", "2a", 0.0289, 0.6402, 0.3248], ["O", "2a", 0.0713, 0.5405, 0.5687], ["Br", "2a", 0.3915, 0.166, 0.8751]], "relaxed_in": "r²SCAN+rVV10", "starting_structure": "a measured one from the Crystallography Open Database"}, "values": {"sites": {"C1": {"Vzz_1e21_V_per_m2": 5.28, "asymmetry": 0.18}, "C2": {"Vzz_1e21_V_per_m2": -0.52, "asymmetry": 0.77}, "C3": {"Vzz_1e21_V_per_m2": -3.24, "asymmetry": 0.84}, "C4": {"Vzz_1e21_V_per_m2": -0.68, "asymmetry": 0.83}, "C5": {"Vzz_1e21_V_per_m2": 2.97, "asymmetry": 0.45}, "C6": {"Vzz_1e21_V_per_m2": -0.68, "asymmetry": 0.54}, "C7": {"Vzz_1e21_V_per_m2": 1.72, "asymmetry": 0.69}, "C8": {"Vzz_1e21_V_per_m2": -1.12, "asymmetry": 0.81}, "C9": {"Vzz_1e21_V_per_m2": 2.18, "asymmetry": 0.81}, "C10": {"Vzz_1e21_V_per_m2": -3.78, "asymmetry": 0.13}, "H1": {"Vzz_1e21_V_per_m2": 2.69, "asymmetry": 0.03, "isotope": "2H", "quadrupole_coupling_size_MHz": 0.186, "highest_NQR_line_MHz": 0.141}, "H2": {"Vzz_1e21_V_per_m2": 2.6, "asymmetry": 0.07, "isotope": "2H", "quadrupole_coupling_size_MHz": 0.18, "highest_NQR_line_MHz": 0.138}, "H3": {"Vzz_1e21_V_per_m2": 2.69, "asymmetry": 0.02, "isotope": "2H", "quadrupole_coupling_size_MHz": 0.186, "highest_NQR_line_MHz": 0.141}, "H4": {"Vzz_1e21_V_per_m2": 2.76, "asymmetry": 0.04, "isotope": "2H", "quadrupole_coupling_size_MHz": 0.191, "highest_NQR_line_MHz": 0.145}, "H5": {"Vzz_1e21_V_per_m2": 2.73, "asymmetry": 0.04, "isotope": "2H", "quadrupole_coupling_size_MHz": 0.189, "highest_NQR_line_MHz": 0.143}, "H6": {"Vzz_1e21_V_per_m2": 2.83, "asymmetry": 0.07, "isotope": "2H", "quadrupole_coupling_size_MHz": 0.196, "highest_NQR_line_MHz": 0.15}, "H7": {"Vzz_1e21_V_per_m2": 2.72, "asymmetry": 0.01, "isotope": "2H", "quadrupole_coupling_size_MHz": 0.188, "highest_NQR_line_MHz": 0.142}, "H8": {"Vzz_1e21_V_per_m2": 2.75, "asymmetry": 0.03, "isotope": "2H", "quadrupole_coupling_size_MHz": 0.19, "highest_NQR_line_MHz": 0.144}, "H9": {"Vzz_1e21_V_per_m2": 2.62, "asymmetry": 0.07, "isotope": "2H", "quadrupole_coupling_size_MHz": 0.181, "highest_NQR_line_MHz": 0.139}, "H10": {"Vzz_1e21_V_per_m2": 2.63, "asymmetry": 0.01, "isotope": "2H", "quadrupole_coupling_size_MHz": 0.182, "highest_NQR_line_MHz": 0.137}, "H11": {"Vzz_1e21_V_per_m2": 2.85, "asymmetry": 0.08, "isotope": "2H", "quadrupole_coupling_size_MHz": 0.197, "highest_NQR_line_MHz": 0.152}, "O1": {"Vzz_1e21_V_per_m2": -14.7, "asymmetry": 0.07, "isotope": "17O", "quadrupole_coupling_size_MHz": 9.12, "highest_NQR_line_MHz": 2.73}, "O2": {"Vzz_1e21_V_per_m2": 15.7, "asymmetry": 0.32, "isotope": "17O", "quadrupole_coupling_size_MHz": 9.7, "highest_NQR_line_MHz": 2.85}, "Br": {"Vzz_1e21_V_per_m2": 73.1, "asymmetry": 0.29, "Vzz_axis": "towards a neighbouring C", "isotope": "79Br", "quadrupole_coupling_size_MHz": 545, "highest_NQR_line_MHz": 276}}}, "ground_state": {"method": "r²SCAN+rVV10", "program": "dft", "energy_above_hull_meV_per_atom": 231, "magnetic_order": "none"}, "notes_on_the_results": {"notes": ["By Löwdin's projections, Br's p orbital along the axis of Vzz holds 1.19 electrons, and the two across it 1.92 each on average. These counts move charge from anions to cations, so they compare only between sites with like neighbours, and to about 0.03 electron. In our tests such counts followed large changes of a gradient, but not always those of about 10%.", "Where the asymmetry is near 1, Vzz's sign and axis say little."]}, "run_times": {"this_property": ["r²SCAN+rVV10 single point with electric field gradients (48 atoms, 90 k-points): 20 s on 16 vCPUs (AMD EPYC).", "r²SCAN+rVV10 single point (48 atoms, 90 k-points): 30 s on 16 vCPUs (AMD EPYC).", "Together these used 13 vCPU-minutes."]}}